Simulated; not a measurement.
{"formula": "EuMn2As2", "space_group": "P-3m1", "property": "magnetic ground state among collinear orders", "method": {"name": "r²SCAN", "program": "dft", "known_error": "On metals of V to Ni other than oxides and halides in our tests, it told rightly whether a magnet has a net moment or is an antiferromagnet in 82 of 96, made strong magnets' net moments 14% too large on average, and gave moments to 13 of 22 that have no magnetic order. Its competing phases and elements may have used any of our builds. Put on one zero, their energies agreed within 0.13 meV per atom in nine of ten, but about one magnetic run in fifty ended in another state."}, "notes": ["The moments are spins alone, and a site's is that within a sphere whose radius is about 0.4 of its atom's shortest bond.", "The polarisation is averaged over about 0.1 eV.", "Moments that are too large can reverse the polarisation's sign, as they do in iron.", "r²SCAN can make the volume of a compound of divalent Eu 5% too small.", "In our tests r²SCAN made most magnetic metals' net moments too large, a few by over half. A weak moment can be several times too large, and even a large one may not be real.", "r²SCAN's large moments on Mn made several metals' volumes over 5% too large in our tests."], "caution": "Some of these results are doubtful; see the notes after them.", "values": {"magnetic_order": "ferrimagnetic", "kind_of_order_is_decided_in_this_method": false, "net_moment_μB_per_formula_unit": 6.99, "magnetisation_T": 0.73, "site_moments_μB": {"Eu": 6.8, "Mn": [4.03, -4.03]}, "spin_polarisation_at_fermi_level_percent": 80, "list_of_orders": [{"order": "the ground state's order (spins opposed in all of the Mn–Mn pairs at 3.08 Å, all at 5.88 Å and half of the Eu–Mn pairs at 3.64 Å)", "energy_meV_per_magnetic_atom": -174}, {"order": "spins opposed in all of the Mn–Mn pairs at 3.08 Å, none at 5.88 Å and all of the Eu–Mn pairs at 3.64 Å", "energy_meV_per_magnetic_atom": -174}, {"order": "spins opposed in 2/3 of the Mn–Mn pairs at 3.08 Å, 2/3 at 5.88 Å and 2/3 of the Eu–Mn pairs at 3.64 Å", "energy_meV_per_magnetic_atom": -157}, {"order": "parallel spins", "energy_meV_per_magnetic_atom": 0}, {"order": "Eu opposed to Mn (spins opposed in none of the Mn–Mn pairs at 3.08 Å, none at 5.88 Å and all of the Eu–Mn pairs at 3.64 Å)", "energy_meV_per_magnetic_atom": 2.3}]}, "measured": ["The measured magnetic order of its Mn atoms is antiferromagnetic, with k = (0, 0, 0), at 6 K, by neutron diffraction, on a single crystal (Dahal et al., arXiv:1807.10968, 2018).", "The measured magnetic order of its Eu atoms is antiferromagnetic, with k = (0, 0, 1/2), at 6 K, by neutron diffraction, on a single crystal (Dahal et al., arXiv:1807.10968, 2018).", "A real order can be non-collinear, or repeat over a longer distance than any of the few arrangements that are calculated.", "Measured: ordered moment 7 μB (trigonal CaAl2Si2-type, single crystal, for Eu, magnetisation)."], "structure": {"cell": {"a": 4.256, "c": 7.079}, "sites": [["Eu", "1a", 0, 0, 0], ["Mn", "2d", "1/3", "2/3", 0.3804], ["As", "2d", "1/3", "2/3", 0.7361]], "relaxed_in": "r²SCAN", "starting_structure": "a calculated one from the Materials Project"}, "ground_state": {"method": "r²SCAN", "program": "dft", "energy_above_hull_meV_per_atom": 0}, "notes_on_the_results": {"notes": ["By their coarse meshes of k-points, the list's energies can be several meV off.", "The magnetic order is undecided, since the lowest states are too close to rank with confidence. One of them has opposed spins and no net moment, and the values are for another. Mn spins are opposed in all of the Mn–Mn pairs at 2.98 Å and in none at 4.26 Å.", "This is the lowest state found from ten collinear starts. The list's distances and energies, per Eu or Mn atom, are from rougher runs with fewer k-points, on the structure relaxed from parallel spins. With the two compared states relaxed and with the full k-points, this state lies 195 meV per Eu or Mn atom below parallel spins. The list leaves out further states, from −152 up.", "In its magnetic order, a distortion shifts atoms by up to 0.02 Å, which is averaged out in the structure that is given.", "The minority spin has a gap of 0.35 eV, with the Fermi level within 0.05 eV of its upper edge. r²SCAN puts europium's filled 4f states too high, which often closes a gap, and then makes its magnetic order and spin polarisation unreliable. In that functional the crystal's electrons nearly fill whole bands, so the real one may well be a semiconductor."]}}